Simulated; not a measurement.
{"formula": "Zn2Ga2Sn", "space_group": "I4/mmm", "property": "Mössbauer parameters", "of": {"nucleus": "119Sn"}, "method": {"name": "r²SCAN", "program": "dft", "known_error": "In our tests its isomer shifts missed 27 measured ones by 0.12 mm/s on average, and its splittings were typically a quarter off, and too large for tin(II)."}, "notes": ["The parameters are for atoms at rest. Velocities are for the γ ray of 23.87 keV. The splitting has the sign of eQVzz, for the excited level's tabulated quadrupole moment Q of −132 mb (Stone, IAEA, INDC(NDS)-0833, 2021).", "The isomer shift is against CaSnO₃ or SnO₂, from the density at the nucleus by a straight line that is fitted to the measured shifts of 27 sites. How well it ranks similar crystals hasn't been tested.", "Spin–orbit coupling is left out, which can move the gradients at and beside Sn. In our tests it moved some heavy elements' by next to nothing, and Bi's in Bi₂Se₃ by over half.", "The remaining notes are on the crystal's structure and ground state.", "r²SCAN puts grey tin, the reference for Sn, about 0.1 eV per atom too far below white tin, the metal (against the real difference in Mehl et al., arXiv:2010.07168). So a metal's formation energy can be about 0.1 eV too high for each Sn atom, as our fit to measured intermetallics also finds, with a wide scatter. That changes its energy above the hull only where elemental Sn is a competing phase."], "structure": {"cell": {"a": 4.054, "c": 11.493}, "sites": [["Zn", "4d", 0, 0.5, 0.25], ["Ga", "4e", 0, 0, 0.3911], ["Sn", "2a", 0, 0, 0]], "relaxed_in": "r²SCAN", "starting_structure": "a calculated one from the Alexandria database"}, "values": {"sites": {"Sn": {"isomer_shift_mm_per_s": 3.07, "quadrupole_splitting_mm_per_s": -0.38, "Vzz_1e21_V_per_m2": 4.53, "asymmetry": 0, "Vzz_axis": "along c"}}}, "ground_state": {"method": "r²SCAN", "program": "dft", "energy_above_hull_meV_per_atom": 113, "magnetic_order": "none"}, "notes_on_the_results": {"notes": ["By Löwdin's projections, Sn's valence shell holds 1.63 s and 2.10 p electrons, of which the p orbital along the axis of Vzz holds 0.76 electrons, and the two across it 0.67 each on average. These counts move charge from anions to cations, so they compare only between sites with like neighbours, and to about 0.03 electron. In our tests an imbalance of under 0.2 electron followed the gradient poorly. In a few test crystals an s electron was worth about +3.6 mm/s of shift, and a p electron −0.4."]}, "run_times": {"this_property": ["r²SCAN single point with electric field gradients, 2 runs (5 atoms): 11 s (1,944 k-points) and 19 s (4,000 k-points) on 4 vCPUs (AMD EPYC).", "r²SCAN single point (5 atoms, 864 k-points): 11 s on 4 vCPUs (AMD EPYC).", "Together these used 2.7 vCPU-minutes."]}}